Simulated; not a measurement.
{"series": "dissociative adsorption, as the cover of the other sites changes (reaction: AsCl₃(g) → AsCl₂* + Cl*; crystal: Si; face: (001)-2×1; at the two atoms of one dimer (bare Si and bare Si))", "what_changes": "the cover of the other sites", "about": "These values are gathered from the members' own records, and the series may have further members that aren't given here. A pair of members is compared in the methods that have both. The methods disagree on it if two put it in opposite orders, each by more than any stated margin, and it's otherwise too close to tell if one is within that margin. Signs are counted likewise. A percentage is null where the mean size is within the margin. Agreement between methods doesn't show that they're right.", "quantities": [{"quantity": "the largest rise on the whole way from the reactants to the products, any desorption included, in eV", "methods_and_checks": ["Plane-wave PAW DFT on slabs in the DFT code, with no zero-point terms. A learned potential proposed the structures, r²SCAN+rVV10 converged them, and any other method is a single point on those. This sort of step missed our check against measurements. Against 3 measured activation energies of hydrides' and HCl's sticking on Si(001) and Ge(001), with zero-point terms added and the lowest of our mechanisms for each, r²SCAN+rVV10 was off by 0.33 eV on average (98% of their mean size), and too low in each. On the same structures the error was 0.26 eV (77%) in HSE06-D3(BJ), 0.21 eV (62%) in rev-vdW-DF2, 0.19 eV (57%) in RPBE. An apparent activation energy of sticking is only a rough measure of the saddle's energy from the gas. RPBE has no dispersion term, so can put a state that dispersion binds, as it does a large adsorbed molecule, far too high. The methods' agreement is therefore also counted without it. A value “on a cluster” is a hybrid's on the slab, corrected to the named method on a cluster that is cut from it, and so isn't independent of that hybrid's."], "members": [{"member": "Cl", "note": "No saddle was found.", "r²SCAN+rVV10": 0.0}, {"member": "H", "note": "No saddle was found.", "r²SCAN+rVV10": 0.0}]}, {"quantity": "the reaction energy, in eV", "methods_and_checks": ["Plane-wave PAW DFT on slabs in the DFT code, with no zero-point terms. A learned potential proposed the structures, r²SCAN+rVV10 converged them, and any other method is a single point on those. This sort of step missed our check against measurements. Against 3 measured activation energies of hydrides' and HCl's sticking on Si(001) and Ge(001), with zero-point terms added and the lowest of our mechanisms for each, r²SCAN+rVV10 was off by 0.33 eV on average (98% of their mean size), and too low in each. On the same structures the error was 0.26 eV (77%) in HSE06-D3(BJ), 0.21 eV (62%) in rev-vdW-DF2, 0.19 eV (57%) in RPBE. An apparent activation energy of sticking is only a rough measure of the saddle's energy from the gas. RPBE has no dispersion term, so can put a state that dispersion binds, as it does a large adsorbed molecule, far too high. The methods' agreement is therefore also counted without it. A value “on a cluster” is a hybrid's on the slab, corrected to the named method on a cluster that is cut from it, and so isn't independent of that hybrid's."], "members": [{"member": "Cl", "r²SCAN+rVV10": -2.82, "HSE06-D3(BJ)": -3.0, "rev-vdW-DF2": -2.54, "RPBE": -1.43, "ωB97M-V on a cluster": -2.94}, {"member": "H", "note": "In RPBE another of its products lies lower.", "r²SCAN+rVV10": -3.25, "HSE06-D3(BJ)": -3.48, "rev-vdW-DF2": -2.99, "RPBE": -2.03}], "agreement": {"margin": 0.03, "all methods but RPBE and ωB97M-V on a cluster": {"on_each_member's_sign": {"agree": 2, "disagree": 0}, "on_each_pair's_order": {"agree": 1, "disagree": 0}}, "all methods": {"on_each_member's_sign": {"agree": 2, "disagree": 0}, "on_each_pair's_order": {"agree": 1, "disagree": 0}}, "HSE06-D3(BJ) against r²SCAN+rVV10": {"on_each_member's_sign": {"agree": 2, "disagree": 0}, "on_each_pair's_order": {"agree": 1, "disagree": 0}, "mean_difference": -0.205, "mean_absolute_difference_as_percent_of_the_mean_size": 6.8, "mean_absolute_difference_in_changes_between_members_as_percent_of_their_mean_size": 11.6}, "rev-vdW-DF2 against r²SCAN+rVV10": {"on_each_member's_sign": {"agree": 2, "disagree": 0}, "on_each_pair's_order": {"agree": 1, "disagree": 0}, "mean_difference": 0.27, "mean_absolute_difference_as_percent_of_the_mean_size": 8.9, "mean_absolute_difference_in_changes_between_members_as_percent_of_their_mean_size": 4.7}, "RPBE against r²SCAN+rVV10": {"on_each_member's_sign": {"agree": 2, "disagree": 0}, "on_each_pair's_order": {"agree": 1, "disagree": 0}, "mean_difference": 1.31, "mean_absolute_difference_as_percent_of_the_mean_size": 43.0, "mean_absolute_difference_in_changes_between_members_as_percent_of_their_mean_size": 39.5}}}]}